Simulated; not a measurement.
{"formula": "Tl2UZrO6", "space_group": "Fm-3m", "property": "electric field gradients and quadrupole couplings", "method": {"name": "r²SCAN", "program": "dft", "known_error": "In our tests on 74 crystals, 83 quadrupole couplings of various elements lay typically 10% from the measured ones, and within 25% four times in five, though small ones can be far off."}, "notes": ["The gradients are for atoms at rest. Vzz is the tensor's principal value of largest size. A coupling is the size of eQVzz/h, for the isotope's tabulated quadrupole moment Q (Stone, IAEA, INDC(NDS)-0833, 2021).", "Spin–orbit coupling is left out, which can move the gradients at and beside Tl and U. In our tests it moved some heavy elements' by next to nothing, and Bi's in Bi₂Se₃ by over half.", "The remaining notes are on the crystal's structure and ground state.", "Where empty 5f levels set the gap, that in r²SCAN can be far narrower than a hybrid functional's, and we haven't tested it against measurement.", "With spin–orbit coupling a gap in r²SCAN is usually too narrow, so it needn't be nearer the real one than the gap without."], "values": {"sites": {"Tl": {"Vzz_1e21_V_per_m2": 0.0}, "U": {"Vzz_1e21_V_per_m2": 0.0}, "Zr": {"Vzz_1e21_V_per_m2": 0.0}, "O": {"Vzz_1e21_V_per_m2": 1.45, "asymmetry": 0.0, "Vzz_axis": "along ⟨100⟩ (along its bonds to U and Zr)", "isotope": "17O", "quadrupole_coupling_size_MHz": 0.9, "highest_NQR_line_MHz": 0.27}}}, "structure": {"cell": {"a": 8.452}, "sites": [["Tl", "8c", 0.25, 0.25, 0.25], ["U", "4a", 0, 0, 0], ["Zr", "4b", 0.5, 0.5, 0.5], ["O", "24e", 0.2488, 0, 0]], "relaxed_in": "r²SCAN", "starting_structure": "a calculated one from the Alexandria database"}, "ground_state": {"method": "r²SCAN", "program": "dft", "energy_above_hull_meV_per_atom": 51, "magnetic_order": "none"}, "notes_on_the_results": {"notes": ["Among the atoms of O, Vzz lies along 3 different directions.", "By Löwdin's projections, O's p orbital along the axis of Vzz holds 1.56 electrons, and the two across it 1.63 each on average. These counts move charge from anions to cations, so they compare only between sites with like neighbours, and to about 0.03 electron. In our tests an imbalance of under 0.2 electron followed the gradient poorly."]}, "run_times": {"this_property": ["r²SCAN single point with electric field gradients (10 atoms, 7×7×7 k-mesh): 4 s on 4 vCPUs (AMD EPYC).", "r²SCAN single point (10 atoms, 7×7×7 k-mesh): 4 s on 4 vCPUs (AMD EPYC).", "Together these used 32 vCPU-seconds."]}}